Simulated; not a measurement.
{"formula": "Zr3PdN", "space_group": "Cmcm", "property": "electric field gradients and quadrupole couplings", "method": {"name": "r²SCAN", "program": "dft", "known_error": "In our tests on 74 crystals, 83 quadrupole couplings of various elements lay typically 10% from the measured ones, and within 25% four times in five, though small ones can be far off."}, "notes": ["The gradients are for atoms at rest. Vzz is the tensor's principal value of largest size. A coupling is the size of eQVzz/h, for the isotope's tabulated quadrupole moment Q (Stone, IAEA, INDC(NDS)-0833, 2021). A site's number counts its element's sites in the structure's order."], "caution": "Some of these results are doubtful; see the notes after them.", "values": {"sites": {"Zr1": {"Vzz_1e21_V_per_m2": 6.11, "asymmetry": 0.54, "isotope": "91Zr", "quadrupole_coupling_size_MHz": 26.0, "highest_NQR_line_MHz": 7.42}, "Zr2": {"Vzz_1e21_V_per_m2": 4.8, "asymmetry": 0.23, "isotope": "91Zr", "quadrupole_coupling_size_MHz": 20.4, "highest_NQR_line_MHz": 6.06}, "Pd": {"Vzz_1e21_V_per_m2": null}, "N": {"Vzz_1e21_V_per_m2": -0.4, "asymmetry": 0.89, "Vzz_axis": "at 48° to its shortest bond (to Zr)", "isotope": "14N", "quadrupole_coupling_size_MHz": 0.197, "highest_NQR_line_MHz": 0.191}}}, "structure": {"cell": {"a": 3.336, "b": 11.466, "c": 8.952}, "sites": [["Zr", "4c", 0, 0.0548, 0.25], ["Zr", "8f", 0, 0.373, 0.0556], ["Pd", "4c", 0, 0.7509, 0.25], ["N", "4a", 0, 0, 0]], "relaxed_in": "r²SCAN", "starting_structure": "a calculated one from the Alexandria database"}, "ground_state": {"method": "r²SCAN", "program": "dft", "energy_above_hull_meV_per_atom": 0, "magnetic_order": "none"}, "notes_on_the_results": {"notes": ["In 10²¹ V/m², Vzz comes out as +9.05 (asymmetry 0.63) at Pd. That isn't given as a value, since it's what is left of large parts that cancel, on which our codes have disagreed.", "By Löwdin's projections, N's p orbital along the axis of Vzz holds 1.41 electrons, and the two across it 1.40 each on average. These counts move charge from anions to cations, so they compare only between sites with like neighbours, and to about 0.03 electron. In our tests an imbalance of under 0.2 electron followed the gradient poorly.", "At Zr1 and Zr2, a coarser mesh of k-points may change the gradient by up to a quarter, or by 0.04 × 10²¹ V/m² where it is small.", "Where the asymmetry is near 1, Vzz's sign and axis say little."]}, "run_times": {"this_property": ["r²SCAN single point with electric field gradients, 2 runs (10 atoms): 12 s (1,176 k-points) and 19 s (2,304 k-points) on 16 vCPUs (AMD EPYC).", "r²SCAN single point (10 atoms, 576 k-points): 35 s on 4 vCPUs (AMD EPYC).", "Together these used 11 vCPU-minutes."]}}